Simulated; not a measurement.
{"formula": "Cr4N", "space_group": "I4_1md", "property": "plasma frequency and Fermi velocity", "method": {"name": "r²SCAN", "program": "The DFT code and BoltzTraP2 26.3.1", "known_error": "In our tests on 28 metals, its plasma frequencies missed the measured ones by 13% in the median and were mostly too high, most of all in the magnets Fe and FeSn, at 1.7 and 2.6 times the measured."}, "notes": ["BoltzTraP2 interpolated the bands from 729 irreducible k-points. The sums over the Fermi surface are at 300 K, without spin–orbit coupling. The plasma frequency is Drude's, unscreened. All electrons are taken to have one mean free path λ, which isn't calculated. Correlations that make electrons heavier are left out.", "These are the figures of the magnetic order that is given, and can change much with that order.", "The remaining notes are on the crystal's structure and ground state.", "r²SCAN can give a metal moments that are too large, or that the real one lacks, and can choose the wrong order.", "r²SCAN's large moments on Cr made several metals' volumes over 5% too large in our tests.", "r²SCAN puts the magnetic metals Cr, Fe and Co too low in energy beside many of their compounds, so this crystal's energy above the hull may be too high."], "values": {"plasma_frequency_eV": 2.58, "rms_fermi_velocity_1e5_m_per_s": 2.68, "resistivity_times_mean_free_path_1e-16_ohm_m2": 21.7, "lowest_plasma_frequency_eV": 1.7, "highest_plasma_frequency_eV": 2.92, "resistivity_times_mean_free_path_along_best_axis_1e-16_ohm_m2": 17.7, "resistivity_times_mean_free_path_along_worst_axis_1e-16_ohm_m2": 39.3}, "structure": {"cell": {"a": 6.504, "c": 5.725}, "sites": [["Cr", "8b", 0, 0.2047, 0], ["Cr", "8b", 0, 0.2219, 0.5002], ["N", "4a", 0, 0, 0.7519]], "relaxed_in": "r²SCAN", "starting_structure": "a calculated one from the Alexandria database"}, "ground_state": {"method": "r²SCAN", "program": "dft", "energy_above_hull_meV_per_atom": 171, "magnetic_order": "antiferromagnetic"}, "notes_on_the_results": {"notes": ["The plasma frequency is 2.92 eV in the ab plane and 1.70 along c, with a root mean square of 2.58. On their own k-mesh, these sums have 0.43 states per eV and atom at the Fermi level.", "The resistivity times λ is 17.7 × 10⁻¹⁶ Ω m² in the ab plane and 39.3 along c, with a harmonic mean of 21.7.", "The remaining notes are on the crystal's structure and ground state.", "The crystal's relaxation began in space group Fdd2 with 10 atoms in the primitive cell, and ended within 0.03 Å of the higher symmetry of space group I4_1md."]}, "run_times": {"this_property": ["r²SCAN single point with band energies, 5 runs (10 atoms, 9×9×9 k-mesh, spin-polarised): from 28 s (bands at 102 k-points) to 65 s (bands at 729 k-points) on 16 vCPUs (AMD EPYC), summing to 3.6 min.", "BoltzTraP2, band interpolation and Boltzmann transport, 3 runs (10 atoms, 12 bands): from 7 s (102 irreducible k-points) to 11 s (729 irreducible k-points) on 4 vCPUs (AMD EPYC), summing to 26 s.", "Together these used 60 vCPU-minutes."]}}